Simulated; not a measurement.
{"formula": "Fe2Te4O11", "space_group": "P2_1/c", "property": "effective masses", "method": {"name": "r²SCAN+U without spin–orbit coupling or phonons, as the bare bands' conductivity masses, averaged over each edge's carriers at 300 K", "program": "The DFT code and BoltzTraP2 26.3.1"}, "notes": ["A carrier's mass is the harmonic mean over directions.", "The distance to the next band is the least at one k-point, among the states within 0.1 eV of the edge.", "Spin–orbit coupling on its heavy atoms can change the masses markedly.", "The moments are held in their order, which a real crystal may have lost at 300 K. Another order, even of nearly the same energy, can halve or double a heavy mass.", "Values are capped at 50 mₑ. A heavier mass is only rough, and the interpolation's noise can make it far too light.", "These masses can depend strongly on the U, and with the same U two codes differed by a quarter in one of our tests. Real carriers in such a crystal may hop as small polarons, which are left out.", "The remaining notes are on the crystal's structure and ground state.", "In our tests on oxides, the gap in r²SCAN with a U missed measured ones by 0.5 eV on average, and was about as often too wide as too narrow.", "r²SCAN+U can choose the wrong magnetic order, or give one to a crystal that really has none."], "caution": "Some of these results are doubtful; see the notes after them.", "structure": {"cell": {"a": 11.861, "b": 6.981, "c": 14.198, "beta": 123.17}, "sites": [["Fe", "4e", 0.1143, 0.2462, 0.3714], ["Fe", "4e", 0.285, 0.5451, 0.5986], ["Te", "4e", 0.0025, 0.2409, 0.523], ["Te", "4e", 0.2284, 0.7005, 0.3364], ["Te", "4e", 0.3753, 0.2048, 0.3653], ["Te", "4e", 0.3991, 0.1018, 0.6469], ["O", "4e", 0.0451, 0.7437, 0.2721], ["O", "4e", 0.0701, 0.0625, 0.4607], ["O", "4e", 0.0947, 0.0804, 0.9734], ["O", "4e", 0.164, 0.7231, 0.6134], ["O", "4e", 0.2063, 0.0756, 0.8228], ["O", "4e", 0.2431, 0.0653, 0.3722], ["O", "4e", 0.278, 0.7094, 0.4853], ["O", "4e", 0.2933, 0.1791, 0.2071], ["O", "4e", 0.3653, 0.1732, 0.0632], ["O", "4e", 0.4553, 0.6767, 0.7096], ["O", "4e", 0.4744, 0.5374, 0.8951]], "relaxed_in": "r²SCAN+U (U = 2.5 eV on Fe)", "starting_structure": "a measured one from the Crystallography Open Database"}, "values": {"electron_mass_mₑ": "over 50", "electron_masses_by_direction_mₑ": {"along b": 29, "at 12° from c": "over 50", "at 12° from the normal to the bc plane": "over 50"}, "electron_density_of_states_mass_mₑ": 21, "effective_density_of_conduction_states_at_300_K_per_cm3": 2.4e+21, "distance_to_the_next_conduction_band_of_its_spin_eV": 0.0, "hole_mass_mₑ": 3.1, "hole_masses_by_direction_mₑ": {"along b": 1.1, "at 9° from a": "over 50", "at 9° from the normal to the ab plane": "over 50"}, "hole_density_of_states_mass_mₑ": 7.0, "effective_density_of_valence_states_at_300_K_per_cm3": 4.7e+20, "distance_to_the_next_valence_band_of_its_spin_eV": 0.0}, "ground_state": {"method": "r²SCAN+U", "program": "dft", "energy_above_hull_meV_per_atom": 0, "magnetic_order": "antiferromagnetic"}, "notes_on_the_results": {"notes": ["Electrons: 29.3 mₑ along b, 380 at 12° from c and 520 at 12° from the normal to the bc plane, with a harmonic mean of 77. Their density-of-states mass, with all bands and valleys, is 21.1 mₑ. Two bands of one spin meet at the edge, to within 5 meV.", "Holes: 1.08 mₑ along b, 52 at 9° from a and 96 at 9° from the normal to the ab plane, with a harmonic mean of 3.14. Their density-of-states mass, with all bands and valleys, is 7.02 mₑ. At the edge's own wavevector, the next band of its spin lies 0.01 eV lower. Among the states within 0.1 eV of the edge, that vertical distance falls to zero.", "The magnetic cell is twice as large as the crystal's primitive cell. That folds the bands, so the next band can be the same one, brought from another wavevector."], "on_the_method": {"known_error": "We have no test on magnets or on bands as narrow as its electrons' and holes', whose masses depend strongly on the functional and the U, and whose real carriers often hop as small polarons."}}, "run_times": {"this_property": ["r²SCAN+U single point with band energies, 17 runs (136 atoms, 24 k-points, spin-polarised): from 1.8 min (bands at 2 k-points) to 14 min (bands at 80 k-points) on 16 vCPUs (AMD EPYC), summing to 3.0 h.", "BoltzTraP2, band interpolation and Boltzmann transport (136 atoms, 84 bands, 480 irreducible k-points): 12 s on 4 vCPUs (AMD EPYC).", "Together these used 47 vCPU-hours."]}}